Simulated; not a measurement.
{"formula": "NiSbSe", "space_group": "Pmn2_1", "property": "magnetic ground state among collinear orders", "method": {"name": "r²SCAN", "program": "dft", "known_error": "On metals of V to Ni other than oxides and halides in our tests, it told rightly whether a magnet has a net moment or is an antiferromagnet in 82 of 96, made strong magnets' net moments 14% too large on average, and gave moments to 13 of 22 that have no magnetic order. Its competing phases and elements may have used any of our builds. Put on one zero, their energies agreed within 0.13 meV per atom in nine of ten, but about one magnetic run in fifty ended in another state."}, "notes": ["The moments are spins alone, and a site's is that within a sphere whose radius is about 0.4 of its atom's shortest bond.", "The values with spin–orbit coupling rest on a further run, with no atom moved and the spins started along c. All the others leave it out.", "Moments that are too large can reverse the polarisation's sign, as they do in iron.", "In our tests r²SCAN made most magnetic metals' net moments too large, a few by over half. A weak moment can be several times too large, and even a large one may not be real."], "caution": "Some of these results are doubtful; see the notes after them.", "values": {"magnetic_order": "ferromagnetic", "kind_of_order_is_decided_in_this_method": false, "net_moment_μB_per_formula_unit": 0.27, "magnetisation_T": 0.054, "site_moments_μB": {"Ni": 0.23, "Se": 0.03}, "spin_polarisation_at_fermi_level_percent": -5, "with_spin_orbit": {"net_spin_moment_μB_per_formula_unit": 0.05}, "without_it_on_the_same_k_points": {"net_spin_moment_μB_per_formula_unit": 0.06}, "list_of_orders": [{"order": "parallel spins", "energy_meV_per_magnetic_atom": 0}, {"order": "no moments", "energy_meV_per_magnetic_atom": 1.3}]}, "structure": {"cell": {"a": 3.799, "b": 5.078, "c": 6.083}, "sites": [["Ni", "2a", 0, 0.2354, 0], ["Sb", "2a", 0, 0.4673, 0.3699], ["Se", "2a", 0, 0.0397, 0.6338]], "relaxed_in": "r²SCAN", "starting_structure": "a calculated one from the Alexandria database"}, "ground_state": {"method": "r²SCAN", "program": "dft", "energy_above_hull_meV_per_atom": 0}, "notes_on_the_results": {"notes": ["By their coarse meshes of k-points, the list's energies can be several meV off.", "The polarisation is averaged over about 0.1 eV, and is negative since it favours the minority spin.", "The magnetic order is undecided, since the lowest states are too close to rank with confidence. The values are for one of them. DFT often gives a metal weak moments that the real one lacks, so this one's may not be real.", "This is the lowest state found from 12 collinear starts. The list's distances and energies, per Ni, are from rougher runs with fewer k-points, on the structure relaxed from parallel spins. With the two compared states relaxed and with the full k-points, the best other state lies 1.4 meV per Ni higher.", "Its states at the Fermi level have no value with spin–orbit coupling, since the ground state and the further runs with it and without it don't all have the same net moment, which may or may not be the coupling's doing."]}}